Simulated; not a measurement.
{"series": "abstraction by a radical, as the reaction changes (crystal: Ge; face: (110); cover of the other sites: H; at a surface Ge atom)", "what_changes": "the reaction", "about": "These values are gathered from the members' own records, and the series may have further members that aren't given here. A pair of members is compared in the methods that have both. The methods disagree on it if two put it in opposite orders, each by more than any stated margin, and it's otherwise too close to tell if one is within that margin. Signs are counted likewise. A percentage is null where the mean size is within the margin. Agreement between methods doesn't show that they're right.", "quantities": [{"quantity": "the largest rise on the whole way from the reactants to the products, any desorption included, in eV", "methods_and_checks": ["Plane-wave PAW DFT on slabs in the DFT code, with no zero-point terms. A learned potential proposed the structures, r²SCAN+rVV10 converged them, and any other method is a single point on those. This sort of step missed our check against measurements. Against 3 measured activation energies for an H atom to take hydrogen from silicon or diamond, with zero-point terms added and the lowest of our mechanisms for each, r²SCAN+rVV10 was off by 0.15 eV on average (131% of their mean size), and too low in each. Most of that error is diamond's, as silicon has almost no barrier. RPBE has no dispersion term, so can put a state that dispersion binds, as it does a large adsorbed molecule, far too high. The methods' agreement is therefore also counted without it. A value “on a cluster” is a hybrid's on the slab, corrected to the named method on a cluster that is cut from it, and so isn't independent of that hybrid's."], "members": [{"member": "CH₃(g) + H* → CH₄(g)", "note": "No saddle was found.", "r²SCAN+rVV10": 0.08, "CCSD(T) on a cluster": 0.11, "HSE06-D3(BJ)": 0.13, "rev-vdW-DF2": 0.09, "RPBE": 0.04, "ωB97M-V on a cluster": 0.11}, {"member": "Cl(g) + H* → HCl(g)", "note": "No saddle was found.", "r²SCAN+rVV10": 0.22, "CCSD(T) on a cluster": 0.17, "HSE06-D3(BJ)": 0.26, "rev-vdW-DF2": 0.22, "RPBE": 0.01, "ωB97M-V on a cluster": 0.17}, {"member": "GeH₃(g) + H* → GeH₄(g)", "note": "No saddle was found.", "r²SCAN+rVV10": 0.16, "CCSD(T) on a cluster": 0.21, "HSE06-D3(BJ)": 0.25, "rev-vdW-DF2": 0.16, "RPBE": 0.0, "ωB97M-V on a cluster": 0.22}, {"member": "H(g) + H* → H₂(g)", "note": "No saddle was found.", "r²SCAN+rVV10": 0.0}, {"member": "SiH₃(g) + H* → SiH₄(g)", "note": "A path with no barrier was found. The rise from the adsorbed complex is unknown."}], "agreement": {"margin": 0.03, "all methods but CCSD(T) on a cluster and RPBE and ωB97M-V on a cluster": {"on_each_member's_sign": {"agree": 3, "disagree": 0}, "on_each_pair's_order": {"agree": 2, "disagree": 0, "too_close_to_tell": 1}}, "all methods": {"on_each_member's_sign": {"agree": 1, "disagree": 0, "too_close_to_tell": 2}, "on_each_pair's_order": {"agree": 0, "disagree": 2, "too_close_to_tell": 1}}, "HSE06-D3(BJ) against r²SCAN+rVV10": {"on_each_member's_sign": {"agree": 3, "disagree": 0}, "on_each_pair's_order": {"agree": 2, "disagree": 0, "too_close_to_tell": 1}, "mean_difference": 0.06, "mean_absolute_difference_as_percent_of_the_mean_size": 39.1, "mean_absolute_difference_in_changes_between_members_as_percent_of_their_mean_size": 35.7}, "rev-vdW-DF2 against r²SCAN+rVV10": {"on_each_member's_sign": {"agree": 3, "disagree": 0}, "on_each_pair's_order": {"agree": 3, "disagree": 0}, "mean_difference": 0.00333, "mean_absolute_difference_as_percent_of_the_mean_size": 2.2, "mean_absolute_difference_in_changes_between_members_as_percent_of_their_mean_size": 7.1}, "CCSD(T) on a cluster against r²SCAN+rVV10": {"on_each_member's_sign": {"agree": 3, "disagree": 0}, "on_each_pair's_order": {"agree": 2, "disagree": 1}, "mean_difference": 0.01, "mean_absolute_difference_as_percent_of_the_mean_size": 28.3, "mean_absolute_difference_in_changes_between_members_as_percent_of_their_mean_size": 71.4}, "RPBE against r²SCAN+rVV10": {"on_each_member's_sign": {"agree": 1, "disagree": 0, "too_close_to_tell": 2}, "on_each_pair's_order": {"agree": 0, "disagree": 1, "too_close_to_tell": 2}, "mean_difference": -0.137, "mean_absolute_difference_as_percent_of_the_mean_size": 89.1, "mean_absolute_difference_in_changes_between_members_as_percent_of_their_mean_size": 121.4}, "ωB97M-V on a cluster against r²SCAN+rVV10": {"on_each_member's_sign": {"agree": 3, "disagree": 0}, "on_each_pair's_order": {"agree": 2, "disagree": 1}, "mean_difference": 0.0133, "mean_absolute_difference_as_percent_of_the_mean_size": 30.4, "mean_absolute_difference_in_changes_between_members_as_percent_of_their_mean_size": 78.6}}}, {"quantity": "the adsorption energy, in eV", "methods_and_checks": ["Plane-wave PAW DFT on slabs in the DFT code, with no zero-point terms. A learned potential proposed the structures, r²SCAN+rVV10 converged them, and any other method is a single point on those. This sort of step missed our check against measurements. Against 3 measured activation energies for an H atom to take hydrogen from silicon or diamond, with zero-point terms added and the lowest of our mechanisms for each, r²SCAN+rVV10 was off by 0.15 eV on average (131% of their mean size), and too low in each. Most of that error is diamond's, as silicon has almost no barrier. RPBE has no dispersion term, so can put a state that dispersion binds, as it does a large adsorbed molecule, far too high. The methods' agreement is therefore also counted without it. A value “on a cluster” is a hybrid's on the slab, corrected to the named method on a cluster that is cut from it, and so isn't independent of that hybrid's."], "members": [{"member": "CH₃(g) + H* → CH₄(g)", "r²SCAN+rVV10": -0.1, "CCSD(T) on a cluster": -0.12, "HSE06-D3(BJ)": -0.14, "rev-vdW-DF2": -0.11, "RPBE": 0.04, "ωB97M-V on a cluster": -0.12}, {"member": "SiH₃(g) + H* → SiH₄(g)", "note": "Its own record lists a doubt.", "r²SCAN+rVV10": -0.16, "HSE06-D3(BJ)": -0.26, "rev-vdW-DF2": -0.25, "RPBE": 0.26}], "agreement": {"margin": 0.03, "all methods but CCSD(T) on a cluster and RPBE and ωB97M-V on a cluster": {"on_each_member's_sign": {"agree": 2, "disagree": 0}, "on_each_pair's_order": {"agree": 1, "disagree": 0}}, "all methods": {"on_each_member's_sign": {"agree": 0, "disagree": 2}, "on_each_pair's_order": {"agree": 0, "disagree": 1}}, "HSE06-D3(BJ) against r²SCAN+rVV10": {"on_each_member's_sign": {"agree": 2, "disagree": 0}, "on_each_pair's_order": {"agree": 1, "disagree": 0}, "mean_difference": -0.07, "mean_absolute_difference_as_percent_of_the_mean_size": 53.8, "mean_absolute_difference_in_changes_between_members_as_percent_of_their_mean_size": 100.0}, "rev-vdW-DF2 against r²SCAN+rVV10": {"on_each_member's_sign": {"agree": 2, "disagree": 0}, "on_each_pair's_order": {"agree": 1, "disagree": 0}, "mean_difference": -0.05, "mean_absolute_difference_as_percent_of_the_mean_size": 38.5, "mean_absolute_difference_in_changes_between_members_as_percent_of_their_mean_size": 133.3}, "RPBE against r²SCAN+rVV10": {"on_each_member's_sign": {"agree": 0, "disagree": 2}, "on_each_pair's_order": {"agree": 0, "disagree": 1}, "mean_difference": 0.28, "mean_absolute_difference_as_percent_of_the_mean_size": 215.4, "mean_absolute_difference_in_changes_between_members_as_percent_of_their_mean_size": 466.7}}}, {"quantity": "the reaction energy, in eV", "methods_and_checks": ["Plane-wave PAW DFT on slabs in the DFT code, with no zero-point terms. A learned potential proposed the structures, r²SCAN+rVV10 converged them, and any other method is a single point on those. This sort of step missed our check against measurements. Against 3 measured activation energies for an H atom to take hydrogen from silicon or diamond, with zero-point terms added and the lowest of our mechanisms for each, r²SCAN+rVV10 was off by 0.15 eV on average (131% of their mean size), and too low in each. Most of that error is diamond's, as silicon has almost no barrier. RPBE has no dispersion term, so can put a state that dispersion binds, as it does a large adsorbed molecule, far too high. The methods' agreement is therefore also counted without it. A value “on a cluster” is a hybrid's on the slab, corrected to the named method on a cluster that is cut from it, and so isn't independent of that hybrid's."], "members": [{"member": "CH₃(g) + H* → CH₄(g)", "r²SCAN+rVV10": -1.51, "CCSD(T) on a cluster": -1.54, "HSE06-D3(BJ)": -1.6, "rev-vdW-DF2": -1.74, "RPBE": -1.72, "ωB97M-V on a cluster": -1.61}, {"member": "Cl(g) + H* → HCl(g)", "r²SCAN+rVV10": -1.43, "CCSD(T) on a cluster": -1.28, "HSE06-D3(BJ)": -1.41, "rev-vdW-DF2": -1.55, "RPBE": -1.56, "ωB97M-V on a cluster": -1.38}, {"member": "GeH₃(g) + H* → GeH₄(g)", "r²SCAN+rVV10": -0.58, "CCSD(T) on a cluster": -0.57, "HSE06-D3(BJ)": -0.58, "rev-vdW-DF2": -0.68, "RPBE": -0.67, "ωB97M-V on a cluster": -0.57}, {"member": "H(g) + H* → H₂(g)", "r²SCAN+rVV10": -1.5, "CCSD(T) on a cluster": -1.43, "HSE06-D3(BJ)": -1.38, "rev-vdW-DF2": -1.71, "RPBE": -1.64, "ωB97M-V on a cluster": -1.44}, {"member": "SiH₃(g) + H* → SiH₄(g)", "note": "Its own record lists a doubt.", "r²SCAN+rVV10": -0.82, "CCSD(T) on a cluster": -0.87, "HSE06-D3(BJ)": -0.84, "rev-vdW-DF2": -0.95, "RPBE": -0.94, "ωB97M-V on a cluster": -0.95}], "agreement": {"margin": 0.03, "all methods but CCSD(T) on a cluster and RPBE and ωB97M-V on a cluster": {"on_each_member's_sign": {"agree": 5, "disagree": 0}, "on_each_pair's_order": {"agree": 8, "disagree": 0, "too_close_to_tell": 2}}, "all methods": {"on_each_member's_sign": {"agree": 5, "disagree": 0}, "on_each_pair's_order": {"agree": 8, "disagree": 0, "too_close_to_tell": 2}}, "HSE06-D3(BJ) against r²SCAN+rVV10": {"on_each_member's_sign": {"agree": 5, "disagree": 0}, "on_each_pair's_order": {"agree": 8, "disagree": 0, "too_close_to_tell": 2}, "mean_difference": 0.006, "mean_absolute_difference_as_percent_of_the_mean_size": 4.3, "mean_absolute_difference_in_changes_between_members_as_percent_of_their_mean_size": 18.1}, "rev-vdW-DF2 against r²SCAN+rVV10": {"on_each_member's_sign": {"agree": 5, "disagree": 0}, "on_each_pair's_order": {"agree": 9, "disagree": 0, "too_close_to_tell": 1}, "mean_difference": -0.158, "mean_absolute_difference_as_percent_of_the_mean_size": 13.5, "mean_absolute_difference_in_changes_between_members_as_percent_of_their_mean_size": 13.8}, "CCSD(T) on a cluster against r²SCAN+rVV10": {"on_each_member's_sign": {"agree": 5, "disagree": 0}, "on_each_pair's_order": {"agree": 9, "disagree": 0, "too_close_to_tell": 1}, "mean_difference": 0.03, "mean_absolute_difference_as_percent_of_the_mean_size": 5.3, "mean_absolute_difference_in_changes_between_members_as_percent_of_their_mean_size": 19.7}, "RPBE against r²SCAN+rVV10": {"on_each_member's_sign": {"agree": 5, "disagree": 0}, "on_each_pair's_order": {"agree": 9, "disagree": 0, "too_close_to_tell": 1}, "mean_difference": -0.138, "mean_absolute_difference_as_percent_of_the_mean_size": 11.8, "mean_absolute_difference_in_changes_between_members_as_percent_of_their_mean_size": 10.2}, "ωB97M-V on a cluster against r²SCAN+rVV10": {"on_each_member's_sign": {"agree": 5, "disagree": 0}, "on_each_pair's_order": {"agree": 9, "disagree": 0, "too_close_to_tell": 1}, "mean_difference": -0.022, "mean_absolute_difference_as_percent_of_the_mean_size": 6.0, "mean_absolute_difference_in_changes_between_members_as_percent_of_their_mean_size": 20.9}}}]}